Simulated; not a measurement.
{"what": "the N 1s and Ga 2p XPS lines at a defect", "defect": "a dangling bond on N, backed by three Ga", "place": "1.2 Å into the Al₀.₂₅Ga₀.₇₅N from interface 2, the N face, (000-1), of Al₀.₂₅Ga₀.₇₅N under Al₂O₃", "stack": "Al₂O₃ on Al₀.₂₅Ga₀.₇₅N(0001)", "series": ["XPS lines: the dangling bonds of one stack, in a stack of Al₂O₃ on Al₀.₂₅Ga₀.₇₅N(0001)"], "model": "The clean cell has 285 atoms and is 11.5 × 11.5 Å in the plane. It repeats 13 Å of Al₀.₂₅Ga₀.₇₅N and 11 Å of amorphous Al₂O₃, with no vacuum. The cell is a periodic stack of 13 Å of Al₀.₂₅Ga₀.₇₅N(0001), at GaN's r²SCAN lattice in the plane, and 11 Å of amorphous Al₂O₃, of about 3.2 g/cm³. The alloy's Al atoms lie at random, while its band edges are those of an ordered crystal. The channel's two faces have 12 N–Al, 10 Ga–O, 4 Al–O, 3 N–H and 1 Ga–H bonds. The film has just enough oxygen to close every shell. The learned potentials NEP89 and PET-MAD melted the film and cooled it over about 110 ps, with restraints that kept the faces' chosen bonds, the layers and a small dipole, and hindered its crystallising. It was chosen from several such quenches for a clean gap and a weak field in the channel, in r²SCAN, as Al₂O₃ on GaN(0001), whose elements were then changed. r²SCAN made and undid 24 defects in it, to let it settle, and relaxed its atoms and its period. A real interface has many local structures, and this is only one model. The disorder of so small a cell leaves a built-in field of about 0.6 V/nm in the film, in HSE06, which shifts its levels with depth. The Al₂O₃ has partly ordered, following the crystal, with its O in five planes, so it is no true glass, though its band edges are taken as the glass's.", "method": "XPS binding energies by ΔSCF in VASP 6.6.1, with plane waves to 420 eV and PAW potentials, in the screened hybrid HSE06, the meta-GGA r²SCAN and the GGA PBEsol, each self-consistent. A binding energy is the total energy with one core electron taken from one atom, less the ground state's, with the atoms held. The valence electrons relax about the hole. The hole is spherical and has no spin, and the other core electrons are frozen, so there are no multiplets, spin–orbit splittings, satellites or widths. The structures were relaxed beforehand in our DFT code's HSE06. The runs have the one k-point (¼, ¼, ¼). The electron leaves the cell, and the hole's periodic images are removed by this study's own solution of Komsa and Pasquarello's model, with the layers' calculated optical permittivities. That leaves a lone hole at its nearest interface, with the thick layer on each side going on for ever, and with any layer of under 8.5 Å between them as it is. No layer has free carriers. The defect has the lowest form that a search found near its site, from starts that were built by rule or proposed by learned potentials. It's named as it was built, and its bonds show what it became. Only a few of the added and near atoms have a hole. Most near ones were picked for a bond to an added atom or for the largest change of their potential in our DFT code, so they aren't typical. Each charge has the spin that a search for lower electronic states found in our DFT code, and keeps it with the hole. Of the charges that stayed at the defect, those given are up to three that HSE06 has lowest as the Fermi level crosses the gap of Al₀.₂₅Ga₀.₇₅N, with the one at its top, and the neutral one of a bare O vacancy. None under −4 was tried, and those over +4 only for some impurities and added protons. The defect's own images are removed by that model too, with static permittivities, and its cell is lined up with the clean stack at the far atoms. The PAW files are Al_GW, Ga_d, H, N and O. VASP's warning from BRMIX comes once, as a charged cell's run starts from neutral atoms' densities, and is harmless there. Where mixing didn't settle, a run went on by direct minimisation, and any error from FEXCP is that first try's.", "known_errors": "Against measurements, this study's HSE06 values (r²SCAN's at metals) were off on average by 0.32 eV (28.4%) in 55 shifts of atoms at interfaces or defects (with the right sign in 50 of the 51 of 0.3 eV or more), 0.33 eV (12.1%) in 16 shifts between layers (with the right sign in 16 of the 16 of 0.3 eV or more) and 0.42 eV (42% of a typical shift of 1 eV) in 38 lines counted from another element's or from a metal's Fermi level. Our marks are 25% with nine right signs in ten for each of the first two groups, and 0.5 eV for the third. By those, the first misses. Without GeO₂'s values, whose miss led us to change Ge's PAW file, the first group was 0.29 eV (26.6%) off, and the first misses. 49 more measured values have no calculated one. A measured peak's assignment to a bonding is itself often inferred, and some were measured on another shell, as Ga's and Ge's 3d. Of the shifts in the first two groups, Ga's 6 were 0.39 eV (55%) off, too small. As a test of the frozen core, HSE06's shifts between gas molecules were set against all-electron ΔSCF in PySCF: N 1s was, on average over 5 shifts, 0.07 eV (2%) off; Ga 2p was, on average over 2 shifts, 0.08 eV (5%) too large. In r²SCAN, a cell of twice the area moved six shifts in three clean stacks by up to 0.04 eV (4% of a shift of 1 eV), and a 4 × 4 mesh of k-points by up to 0.01. A shift between two layers includes this model's interface dipole. Its error can only be judged from the band offsets, which have the functional's own error too. In our DFT code's HSE06 its barrier for holes from Al₀.₂₅Ga₀.₇₅N into amorphous Al₂O₃, at its (0001) face, is 0.77 eV (77%) under the median of 2 laboratories' measurements. Over this study's defects the size checks average 0.02, 0.03 and 0.07 eV at charges 0, ±1 and ±2 (about 9, 3 and 6% of the initial-state changes), though far-reaching forms have none. At ±3 and ±4, where few have one, the correction for the defect's images averages 0.4 eV (25%). No higher charge has one, so those are the least sure. ", "notes": ["An unpaired electron splits the lines of the atoms that it lies on, and the values are of the mean.", "No value is given where it wasn't run, as r²SCAN's hole had drawn electrons into an empty level. That is so in HSE06 for N1 in charge 0.", "No value is given where the hole pulls an empty level under the filled ones, and draws electrons into it, which sudden photoemission need not do. That is so in r²SCAN and PBEsol for N1 in charge 0, and in PBEsol for Ga16 in charge 0."], "conventions": "A shift is positive where the binding energy is higher, and counts from a layer's mean line in the clean stack: N 1s and Ga 2p from that of the Al₀.₂₅Ga₀.₇₅N. A mean line is that of the layer's regular inner atoms, with their mean initial state and the mean screening of up to three of them. A shift's initial-state part is that of the core's Kohn–Sham level in the ground state, and its final-state part is the rest, which comes from how the hole is screened. Each binding energy is calculated as a difference from the same line in a gas, and put on an absolute scale by the measured N 1s at 405.56 eV in NH₃ (as given in Huang, J. Chem. Theory Comput., 20, 7990, 2024). A shift uses no measured value. The valence edge of Al₀.₂₅Ga₀.₇₅N is its bulk's, at the layer's middle in the clean stack, in each functional's own bands, and a crystal's includes spin–orbit coupling. Its distance from this cell's last filled level is our DFT code's, with r²SCAN's for PBEsol. A measurement from the Fermi level is higher by that level's height over the edge. An IAO charge is an atom's charge in our DFT code's intrinsic atomic orbitals, in HSE06, without the hole. Atoms keep their numbers in the clean stack. A depth counts from the plane that divides two layers, which an interface's own atoms can lie on either side of. Interface 1 is the Ga face, (0001), of Al₀.₂₅Ga₀.₇₅N under Al₂O₃. Interface 2 is the N face, (000-1), of Al₀.₂₅Ga₀.₇₅N under Al₂O₃. Added atoms follow the last. A change is an atom's binding energy with the defect, less its own in the clean stack. Places in Å count from the defect's centre, with z across the layers. A size check is what a cell of twice the area, relaxed again, would add to a line's initial-state part, going by the potential at that atom in our DFT code's HSE06. The values don't include it.", "mean_lines_of_the_clean_stack": [{"line": "Ga 2p", "layer": "Al₀.₂₅Ga₀.₇₅N", "inner_atoms": 34, "of_which_a_hole_counts_in_the_mean": 1, "shift_eV": "the zero", "Ga 2p binding energy from the valence edge of Al₀.₂₅Ga₀.₇₅N, less that of gaseous GaCl₃ from the vacuum, eV": {"HSE06": -11.24, "r²SCAN": -10.66, "PBEsol": -10.32}, "standard_deviation_of_their_initial_state_shifts_in_PBEsol_eV": 0.05, "slope_of_the_layer's_initial_state_shifts_along_z_in_PBEsol_eV_per_nm": -0.04, "part of the line that is screening by the other layers, in the continuum model, eV": 0.03}, {"line": "N 1s", "layer": "Al₀.₂₅Ga₀.₇₅N", "inner_atoms": 45, "of_which_a_hole_counts_in_the_mean": 1, "shift_eV": "the zero", "N 1s binding energy from the valence edge of Al₀.₂₅Ga₀.₇₅N, eV": {"HSE06": 395.01, "r²SCAN": 395.47, "PBEsol": 395.94}, "standard_deviation_of_their_initial_state_shifts_in_PBEsol_eV": 0.15, "slope_of_the_layer's_initial_state_shifts_along_z_in_PBEsol_eV_per_nm": -0.04, "part of the line that is screening by the other layers, in the continuum model, eV": 0.03}], "the_same_atoms_in_the_clean_stack": [{"atom": "N1", "place": "1.0 Å into the Al₀.₂₅Ga₀.₇₅N from interface 2", "bonds_angstrom": {"H166": 1.019, "Ga16": 1.96, "Ga17": 1.963, "Ga28": 1.975}, "iao_charge": -0.82, "N 1s shift, eV": {"HSE06": 1.02, "r²SCAN": 1.04, "PBEsol": 0.94}, "parts_of_PBEsol's_shift_eV": {"initial_state": 0.54, "final_state": 0.4}}, {"atom": "Ga16", "place": "1.6 Å into the Al₀.₂₅Ga₀.₇₅N from interface 2", "bonds_angstrom": {"N31": 1.943, "N15": 1.948, "N1": 1.96, "N5": 1.966}, "iao_charge": 0.86, "Ga 2p shift, eV": {"HSE06": 0.29, "r²SCAN": 0.27, "PBEsol": 0.27}, "parts_of_PBEsol's_shift_eV": {"initial_state": 0.19, "final_state": 0.08}}], "with_the_defect": [{"charge": "0", "net_spin_moment_mu_B": 1, "hirshfeld_spins_in_dft's_HSE06": {"N1": 0.77}, "Fermi levels at which our DFT code's HSE06 has it lowest of the charges that stayed at the defect, in eV over the valence edge of Al₀.₂₅Ga₀.₇₅N where that layer comes nearest, in a gap of 3.71 eV": [0.0, 1.52], "place": "1.2 Å into the Al₀.₂₅Ga₀.₇₅N from interface 2", "atoms_with_a_hole": [{"atom": "N1", "which": "0.0 Å from the defect's centre", "place": "1.2 Å into the Al₀.₂₅Ga₀.₇₅N from interface 2", "bonds_angstrom": {"Ga16": 1.941, "Ga17": 1.942, "Ga28": 1.955}, "bond_angles_degrees": [115, 117, 118], "iao_charge": -0.57, "size_check_eV": 0.0}, {"atom": "Ga16", "which": "1.9 Å from the defect's centre", "place": "1.6 Å into the Al₀.₂₅Ga₀.₇₅N from interface 2", "bonds_angstrom": {"N15": 1.941, "N1": 1.941, "N31": 1.951, "N5": 1.958}, "iao_charge": 0.86, "Ga 2p shift, eV": {"HSE06": 0.24, "r²SCAN": 0.16}, "change_eV": {"HSE06": -0.04, "r²SCAN": -0.11}, "size_check_eV": 0.0}], "near_atoms_angstrom": {"N1": [0.0, 0.0, 0.0], "Ga16": [-0.45, -1.84, 0.41], "Ga17": [1.85, 0.5, 0.32], "Ga28": [-1.38, 1.34, 0.35], "Ga46": [0.0, 0.01, 2.94], "N43": [-1.33, 1.29, 2.31], "N32": [1.8, 0.48, 2.3], "N31": [-0.45, -1.8, 2.36], "N3": [2.17, 2.31, -0.29], "N15": [-2.28, -2.24, -0.08], "N10": [-3.12, 0.71, -0.25], "N5": [0.89, -3.07, -0.34], "N13": [-0.89, 3.11, -0.29], "N2": [3.14, -0.8, -0.39], "O210": [-2.23, -0.71, -2.63], "O190": [0.52, 2.31, -2.71], "O254": [1.57, -1.59, -2.91]}, "PBEsol's initial-state changes of the near atoms' lines, with no hole, eV": {"N1 1s": 0.32, "Ga16 2p": -0.05, "Ga17 2p": -0.04, "Ga28 2p": -0.03, "Ga46 2p": 0.01, "N43 1s": 0.08, "N32 1s": 0.05, "N31 1s": 0.04, "N3 1s": -0.02, "N15 1s": -0.01, "N10 1s": -0.01, "N5 1s": 0.0, "N13 1s": -0.01, "N2 1s": 0.0, "O210 1s": -0.1, "O190 1s": -0.1, "O254 1s": -0.1}}, {"charge": "−1", "net_spin_moment_mu_B": 0, "Fermi levels at which our DFT code's HSE06 has it lowest of the charges that stayed at the defect, in eV over the valence edge of Al₀.₂₅Ga₀.₇₅N where that layer comes nearest, in a gap of 3.71 eV": [1.53, 3.71], "place": "1.0 Å into the Al₀.₂₅Ga₀.₇₅N from interface 2", "atoms_with_a_hole": [{"atom": "N1", "which": "0.0 Å from the defect's centre", "place": "1.0 Å into the Al₀.₂₅Ga₀.₇₅N from interface 2", "bonds_angstrom": {"Ga16": 1.864, "Ga17": 1.866, "Ga28": 1.875}, "bond_angles_degrees": [112, 113, 115], "iao_charge": -0.91, "N 1s shift, eV": {"HSE06": -1.6, "r²SCAN": -1.53, "PBEsol": -1.46}, "parts_of_PBEsol's_shift_eV": {"initial_state": -1.37, "final_state": -0.09}, "change_eV": {"HSE06": -2.62, "r²SCAN": -2.57, "PBEsol": -2.39}, "parts_of_PBEsol's_change_eV": {"initial_state": -1.91, "final_state": -0.48}, "size_check_eV": -0.03}, {"atom": "Ga16", "which": "1.9 Å from the defect's centre", "place": "1.6 Å into the Al₀.₂₅Ga₀.₇₅N from interface 2", "bonds_angstrom": {"N1": 1.864, "N15": 1.977, "N31": 1.989, "N5": 1.997}, "iao_charge": 0.84, "Ga 2p shift, eV": {"HSE06": -0.67, "r²SCAN": -0.66, "PBEsol": -0.61}, "parts_of_PBEsol's_shift_eV": {"initial_state": -0.65, "final_state": 0.04}, "change_eV": {"HSE06": -0.95, "r²SCAN": -0.93, "PBEsol": -0.88}, "parts_of_PBEsol's_change_eV": {"initial_state": -0.83, "final_state": -0.05}, "size_check_eV": -0.03}], "near_atoms_angstrom": {"N1": [0.0, 0.0, 0.0], "Ga16": [-0.42, -1.74, 0.54], "Ga17": [1.75, 0.48, 0.45], "Ga28": [-1.3, 1.26, 0.49], "Ga46": [0.01, 0.02, 3.06], "N43": [-1.33, 1.3, 2.49], "N32": [1.82, 0.49, 2.48], "N31": [-0.45, -1.8, 2.53], "N3": [2.18, 2.32, -0.12], "N15": [-2.28, -2.23, 0.1], "N10": [-3.11, 0.72, -0.08], "N5": [0.89, -3.06, -0.17], "N13": [-0.88, 3.11, -0.1], "N2": [3.14, -0.8, -0.23], "O210": [-2.25, -0.71, -2.49], "O190": [0.54, 2.36, -2.56], "O254": [1.6, -1.61, -2.77]}, "PBEsol's initial-state changes of the near atoms' lines, with no hole, eV": {"N1 1s": -1.91, "Ga16 2p": -0.83, "Ga17 2p": -0.8, "Ga28 2p": -0.8, "Ga46 2p": -0.46, "N43 1s": -0.53, "N32 1s": -0.56, "N31 1s": -0.53, "N3 1s": -0.4, "N15 1s": -0.42, "N10 1s": -0.42, "N5 1s": -0.42, "N13 1s": -0.41, "N2 1s": -0.41, "O210 1s": -0.44, "O190 1s": -0.38, "O254 1s": -0.41}}], "agreement_of_the_functionals_on_the_changes": {"margin": 0.1, "all methods": {"on_each_atom's_sign": {"agree": 2, "disagree": 0, "too_close_to_tell": 1}, "on_each_pair's_order": {"agree": 3, "disagree": 0}}, "r²SCAN against HSE06": {"on_each_atom's_sign": {"agree": 2, "disagree": 0, "too_close_to_tell": 1}, "on_each_pair's_order": {"agree": 3, "disagree": 0}, "mean_difference": 0.0, "mean_absolute_difference_as_percent_of_the_mean_size": 3.9, "mean_absolute_difference_in_changes_between_atoms_as_percent_of_their_mean_size": 4.7}, "PBEsol against HSE06": {"on_each_atom's_sign": {"agree": 2, "disagree": 0}, "on_each_pair's_order": {"agree": 1, "disagree": 0}, "mean_difference": 0.15, "mean_absolute_difference_as_percent_of_the_mean_size": 8.4, "mean_absolute_difference_in_changes_between_atoms_as_percent_of_their_mean_size": 9.6}}, "median minutes for one hole on 32 CPUs, with each functional starting from the last one's orbitals": {"PBEsol": 6.5, "r²SCAN": 6.6, "HSE06": 47.8}, "run_times": ["single points of the ground state in VASP, in PBEsol, then r²SCAN, then HSE06, 3 runs (284 to 285 atoms): 2,915 to 6,555 s each on 32 vCPUs (AMD EPYC).", "single points with a core hole in VASP, in PBEsol, then r²SCAN, then HSE06, 7 runs (284 to 285 atoms): 2,177 to 6,629 s each on 32 vCPUs (AMD EPYC, Intel Xeon).", "single points with a core hole in VASP, in PBEsol, then r²SCAN (284 atoms): 781 s on 32 vCPUs (Intel Xeon)."]}